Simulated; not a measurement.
{"formula": "YNi4Pt", "space_group": "F-43m", "property": "plasma frequency and Fermi velocity", "method": {"name": "r²SCAN", "program": "The DFT code and BoltzTraP2 26.3.1", "known_error": "In our tests on 28 metals, its plasma frequencies missed the measured ones by 13% in the median and were mostly too high, most of all in the magnets Fe and FeSn, at 1.7 and 2.6 times the measured."}, "notes": ["BoltzTraP2 interpolated the bands from 104 irreducible k-points. The sums over the Fermi surface are at 300 K, without spin–orbit coupling. The plasma frequency is Drude's, unscreened. All electrons are taken to have one mean free path λ, which isn't calculated. Correlations that make electrons heavier are left out.", "These are the figures of the magnetic order that is given, and can change much with that order.", "The remaining notes are on the crystal's structure and ground state.", "r²SCAN can give a metal moments that are too large, or that the real one lacks, and can choose the wrong order."], "structure": {"cell": {"a": 6.874}, "sites": [["Y", "4a", 0, 0, 0], ["Ni", "16e", 0.6228, 0.6228, 0.6228], ["Pt", "4c", 0.25, 0.25, 0.25]], "relaxed_in": "r²SCAN", "starting_structure": "a calculated one from the Alexandria database"}, "values": {"plasma_frequency_eV": 3.21, "rms_fermi_velocity_1e5_m_per_s": 2.2, "resistivity_times_mean_free_path_1e-16_ohm_m2": 12.4, "spin_polarisation_of_current_percent": 0}, "ground_state": {"method": "r²SCAN", "program": "dft", "energy_above_hull_meV_per_atom": 99, "magnetic_order": "ferromagnetic"}, "notes_on_the_results": {"notes": ["The mean plasma frequency is 2.27 eV for the majority spin and 2.26 eV for the minority spin, which add in squares. In these sums the two spins have 0.17 and 0.93 states per eV and atom, with root-mean-square velocities of 3.95 and 1.69 × 10⁵ m/s. With one relaxation time, the current's spin polarisation is 0%.", "The remaining notes are on the crystal's structure and ground state.", "The crystal lies 99 meV per atom above another structure of this formula, one built by analogy with a form of LaNi₄Pt, in space group Cmmm."]}, "run_times": {"this_property": ["r²SCAN single point with band energies, 2 runs (6 atoms, 10×10×10 k-mesh, spin-polarised): 24 s (bands at 45 k-points) and 36 s (bands at 104 k-points) on 4 vCPUs (Intel Xeon).", "r²SCAN single point with band energies (6 atoms, 10×10×10 k-mesh, bands at 320 k-points, spin-polarised): 20 s on 16 vCPUs (Intel Xeon).", "BoltzTraP2, band interpolation and Boltzmann transport, 2 runs (6 atoms, 14 bands): 7 s (45 irreducible k-points) and 10 s (104 irreducible k-points) on 4 vCPUs (AMD EPYC).", "Together these used 10 vCPU-minutes."]}}